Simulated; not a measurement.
{"formula": "SrEuI4", "space_group": "P2/m", "property": "orbital make-up of the electronic states", "method": {"name": "r²SCAN+rVV10, with Löwdin's projections of the states", "program": "our DFT code", "known_error": "In our tests on 61 crystals, our DFT code and VASP agreed within 0.05 eV on a centre and 1 point on a share nine times in ten, but another choice of orbitals often changes a share by 10 to 60% of itself, and typically moves a centre by 0.1 eV, or by 0.3 for an early metal's d and 0.7 for a metal's p."}, "notes": ["Our DFT code projects the states on free atoms' orbitals, made orthogonal by Löwdin's method, and our own script averages over energy, so counts and shares are approximate.", "A shell's centre is the mean energy of the middle 80% of its filled states, over all its element's atoms, and its marks are the means around their 10% and 90% points. Its count includes its share of the bonds, so a formally empty shell has one too.", "Energies are from the valence-band top, and states are counted down to −12 eV, or −17 for Eu 5d and I 5p. A shell may have gaps between its marks, so its centre is a mean and needn't be a level. Weight in a distant band can pull a mark far out, and the centre too.", "The shares of the highest filled and the lowest empty state are means over any states that are degenerate with them. Those within 0.3 eV can differ, since a flatter band nearby can outweigh that state.", "The rest of the states lies in shells that aren't named, such as most elements' outer s, or in no orbital, as between the atoms. Most metals' empty p shells aren't projected on, so their neighbours' counts and shares take in part of that weight.", "The empty d shell of Sr is projected on for the shares, and not for the counts.", "The d shells of Sr and Eu are wide enough to take in part of the neighbours' states, so their weight in the filled states can be too high.", "These states are calculated without spin–orbit coupling, which would split Eu 4f and I 5p.", "The remaining notes are on the crystal's structure and ground state.", "r²SCAN can make the volume of a compound of divalent Eu 5% too small.", "r²SCAN puts europium's filled 4f states too high, so the real gap may be much wider than r²SCAN's.", "With spin–orbit coupling a gap in r²SCAN+rVV10 is usually too narrow, so it needn't be nearer the real one than the gap without.", "r²SCAN+rVV10 can choose the wrong magnetic order, or give one to a crystal that really has none."], "caution": "The crystal's structure or ground state is in some doubt; see the notes after the results.", "values": {"filled_shells": {"Eu 5d": {"electrons_per_atom": 1.3, "centre_eV": null, "lower_mark_eV": null, "upper_mark_eV": -3.3}, "Eu 4f": {"electrons_per_atom": 7.0, "centre_eV": -0.08, "lower_mark_eV": -0.1, "upper_mark_eV": 0.0}, "I 5p": {"electrons_per_atom": 5.5, "centre_eV": -3.73, "lower_mark_eV": -4.5, "upper_mark_eV": -3.1}}, "shares_within_0.3_eV_of_the_valence_band_top_percent": {"Eu 4f": 99, "I 5p": 1}, "shares_within_0.3_eV_of_the_conduction_band_bottom_percent": {"Eu 5d": 58, "Sr 4d": 26, "I 5p": 6, "the rest": 9}, "shares_of_the_highest_filled_state_percent": {"Eu 4f": 97, "I 5p": 3}, "shares_of_the_lowest_empty_state_percent": {"Eu 5d": 61, "Sr 4d": 25, "I 5p": 5, "the rest": 9}, "other_spins_edge_below_the_valence_band_top_eV": 2.54, "other_spins_edge_above_the_conduction_band_bottom_eV": 0.32, "top_and_bottom_have_opposite_spins": false}, "structure": {"cell": {"a": 7.477, "b": 4.708, "c": 8.162, "beta": 111.32}, "sites": [["Sr", "1a", 0, 0, 0], ["Eu", "1f", 0, 0.5, 0.5], ["I", "2m", 0.2582, 0, 0.7497], ["I", "2n", 0.2592, 0.5, 0.2561]], "relaxed_in": "r²SCAN+rVV10", "starting_structure": "a calculated one from the Alexandria database"}, "ground_state": {"method": "r²SCAN+rVV10", "program": "our DFT code", "energy_above_hull_meV_per_atom": 14, "magnetic_order": "ferromagnetic", "kind_of_order_is_decided_in_this_method": false}, "notes_on_the_results": {"notes": ["Part of Eu 5d lies far down, among the s bands, which pull its lower mark down to −13.8 eV, and can pull its centre too, which comes out at −5.46 eV, so neither is given as a value.", "The remaining notes are on the crystal's structure and ground state.", "The magnetic order is undecided, since the lowest states are too close to rank with confidence.", "The gap depends on the order: in r²SCAN+rVV10 and on the same k-points, another state, with opposed spins and no net moment, has a gap that is 0.10 eV wider."]}, "run_times": {"this_property": ["Our DFT code, r²SCAN+rVV10 single point with density of states, 2 runs (6 atoms, 96 k-points, 768-point k-mesh for the density of states, spin-polarised): 52 s to 1.9 min each on 16 vCPUs.", "Of these, the runs added for the analysis of the shells (methods run: r²SCAN+rVV10) used 30 vCPU-minutes.", "Of these, the runs added for the analysis of the band edges (methods run: r²SCAN+rVV10) used 14 vCPU-minutes.", "A calculation may also rest on runs that weren't added for it."]}}